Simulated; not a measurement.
{"molecule": "Ti(SMe)4", "what": "How tetrakis(methanethiolato)titanium ionises, takes up an electron and breaks into ions, in the gas", "formula": "C4H12S4Ti", "ligands": {"SMe": "methanethiolato"}, "about": "Each species is calculated as one molecule in vacuum, in its lowest form found. Molecules are chosen to fill series, and some have never been made.", "series": ["The ions of M(SMe)4, in the gas", "The ions of TiX4, in the gas", "The ions of TiCl₄₋ₙ(SMe)ₙ, in the gas", "The ions of Ti(NMe2)₄₋ₙ(SMe)ₙ, in the gas", "The ions of Ti(OMe)₄₋ₙ(SMe)ₙ, in the gas", "Ions by the loss of SMe from M(SMe)4, in the gas", "Ions by the loss of X from TiX4, in the gas"], "method": {"program": "PySCF 2.15.1, with density fitting. Our own code converges most of its orbitals, by direct minimisation, moves the atoms, and does some of its sums in a faster order.", "structures": "Relaxed in ωB97X-D3(BJ) and def2-TZVP (def2-SVP on C and H past 12 atoms), with core potentials beyond Kr, and with diffuse s and p functions for an anion. Differences of its forces gave the harmonic vibrations. Hirshfeld's charges and spins rest on spherical, spin-restricted Hartree–Fock atoms in their ground configurations, with fractional fillings.", "search": "A neutral's shapes, conformers and spins were searched with the learned potential OrbMol-v2, and then with DFT. Each ion was relaxed in its likely spins, first in def2-SVP, from the neutral's structure, from forms that the potential proposed and, with up to 8 atoms, from stretched and bent ones. SMe⁺ also started with a hydrogen moved on to the radical's N, O or S. An ion is given in the lowest form that any start reached, even if its bonds changed. Other isomers weren't searched for, and may lie lower. For Ti(SMe)3⁻, a low form with other bonds that the search had passed over was then tried in ωB97M-V. Whatever its spin, such a further form is given only if, with the shared terms, it's over 0.05 eV below the first in ωB97M-V, and below it in another functional too.", "energies": "Differences of single points on those structures, with all electrons and scalar relativity (X2C), in x2c-TZVPPall with diffuse s, p and d functions (on H, x2c-TZVPall with a diffuse s). Each electronic state is the lowest found in ωB97X-D3(BJ), and the other methods start from it. Open shells are unrestricted, and so is a singlet where that was found to lower it. The main method is ωB97M-V, whose VV10 term is added after convergence, and B2GP-PLYP is a double hybrid. Each species has the spin that is lowest in ωB97M-V, unless all three other functionals put another lower. PBE0, and r²SCAN more so, tend to spread a hole or an extra electron too widely, which makes such ions too stable. An anion counts only if it holds its electron, in ωB97M-V and at its own structure, since the energy of one that doesn't depends on the basis.", "shared_terms": "Every method's value includes the same spin–orbit shift, from two-component X2C with Boettger's screening, in a split-valence basis, with 30% exact and 70% non-collinear Slater exchange, whose spin part is scaled where a transition metal's spin would otherwise change. In tests that scaling itself lowered a state by up to 0.14 eV (2% of an ionisation energy), and which states had it isn't recorded. The shift can also miss much of a degenerate level's lowering, which matters most in small radicals of heavy metals. Adiabatic values and thresholds are for 0 K, with the same unscaled zero-point energies. Vertical ones have none. An affinity is positive where the anion lies below the neutral.", "neutrals_whose_search_was_refined_in_PBE0-D3(BJ)_in_dft": ["Ti(SMe)4", "Ti(SMe)3", "SMe"]}, "checks_against_measurements": ["On 24 measured vertical ionisation energies of transition metals' compounds (d⁰ and d¹⁰ halides and oxides, metallocenes and two carbonyls), ωB97M-V is off by a mean of 0.22 eV (2.3%), which passes the limit of 5% that was set beforehand, as do its trends. It had no case like this one, so this counts as unchecked.", "On 23 measured adiabatic ionisation energies of transition metals' compounds (small oxides, carbonyls, Cp compounds and three monofluorides), ωB97M-V is off by a mean of 0.22 eV (2.9%), which passes the limit of 5% that was set beforehand, as do its trends. It had no case like this one, so this counts as unchecked.", "On 36 measured adiabatic electron affinities of transition metals' compounds (mostly oxides and carbonyls, with only two halides), ωB97M-V is off by a mean of 0.20 eV (9.8%), which passes the limit of 12% that was set beforehand, as do its trends. It had no case like this one, so this counts as unchecked.", "On 14 measured vertical detachment energies (two thirds of them of metal halides' closed-shell anions), ωB97M-V is off by a mean of 0.13 eV (2.7%), but that is too few to judge. It gave no value for 1 more. Its mean signed error is -2.0%, and its largest is 0.22 eV. Its differences between related molecules are 17% off, and 5 of the 5 that are clearly not zero have the right sign. The other methods' mean errors are PBE0-D3(BJ) 11.1% on 14, r²SCAN-D4 15.0% on 14, B2GP-PLYP-D3(BJ) 5.4% on 14, CCSD(T) 1.2% on 14.", "On 16 measured thresholds of dissociative ionisation (of halomethanes, three hydrides and three carbonyls), ωB97M-V is off by a mean of 0.25 eV (2.1%), which passes the limit of 3% that was set beforehand, as do its trends. It had no case like this one, so this counts as unchecked.", "Vertical affinities and the other thresholds have no check of their own."], "check_of_the_search": "120 of these molecules, of up to 25 atoms, were drawn at random and calculated again from other starts, with twice the search. Of 63 main-group ones, 59 kept their ionisation energies and adiabatic affinity within 0.05 eV (about 0.5% of an ionisation energy), and in 1 a value changed by over 0.2 eV or only one search found the ion. Of 57 with a transition metal, 54 kept their ionisation energies and adiabatic affinity within 0.05 eV (about 0.5% of an ionisation energy), and in none a value changed by over 0.2 eV or only one search found the ion.", "check_in_a_second_code": "Psi4 1.11 repeated ωB97M-V's single points for 56 small molecules drawn at random, from its own first guess and with no search for the electronic state. Of 99 adiabatic ionisation energies and affinities, 88 agree within 0.02 eV (about 0.2% of an ionisation energy, or 1% of an affinity), and 9 differ by over 0.1 eV. In 8 of those Psi4's total energies are the higher, as they would be if it stopped in a higher state. The median difference is 0.3 meV. ", "doubts": ["For 53 smaller compounds of Ti(IV), ωB97M-V's adiabatic affinities were a median 0.24 eV (14%) above CCSD(T)'s, its covalent bond energies 0.31 eV (8%) below, and its thresholds of attachment 0.37 eV (15%) below. The double hybrid's medians were within about 0.1 eV.", "Some of these results are doubtful; see the notes after them."], "ionisation": {"vertical_ionisation_energy": {"eV": {"ωB97M-V": 8.72, "PBE0-D3(BJ)": 8.39, "r²SCAN-D4": 8.17, "B2GP-PLYP-D3(BJ)": 8.6}, "agreement": "They agree on its sign, and span 0.55 eV (6% of ωB97M-V's).", "of_which_eV": {"spin–orbit": 0.0}}, "adiabatic_ionisation_energy": {"eV": {"ωB97M-V": 8.07, "PBE0-D3(BJ)": 7.84, "r²SCAN-D4": 7.79, "B2GP-PLYP-D3(BJ)": 7.94}, "agreement": "They agree on its sign, and span 0.28 eV (3% of ωB97M-V's).", "of_which_eV": {"zero-point": -0.01, "spin–orbit": 0.0}}, "the_ion's_relaxation_from_the_neutral's_structure_in_ωB97M-V_eV": -0.64, "the_orbital_that_is_emptied_in_ωB97M-V": {"percent_on": {"S 3p": 86, "Ti 3d": 6, "H 1s": 5}, "rms_radius_Å": 2.1, "without_that_electron_it_is_a": "doublet"}}, "attachment": {"vertical_electron_affinity": {"eV": {"ωB97M-V": 1.67, "PBE0-D3(BJ)": 1.44, "r²SCAN-D4": 1.16, "B2GP-PLYP-D3(BJ)": 1.06}, "agreement": "They agree on its sign, and span 0.61 eV (37% of ωB97M-V's).", "of_which_eV": {"spin–orbit": 0.0}}, "adiabatic_electron_affinity": {"eV": {"ωB97M-V": 2.27, "PBE0-D3(BJ)": 2.03, "r²SCAN-D4": 1.75, "B2GP-PLYP-D3(BJ)": 1.65}, "agreement": "They agree on its sign, and span 0.62 eV (27% of ωB97M-V's).", "of_which_eV": {"zero-point": 0.06, "spin–orbit": 0.0}}, "anion's_vertical_detachment_energy": {"eV": {"ωB97M-V": 2.62, "PBE0-D3(BJ)": 2.36, "r²SCAN-D4": 2.03, "B2GP-PLYP-D3(BJ)": 1.95}, "agreement": "They agree on its sign, and span 0.67 eV (26% of ωB97M-V's).", "of_which_eV": {"spin–orbit": 0.0}}, "the_ion's_relaxation_from_the_neutral's_structure_in_ωB97M-V_eV": -0.55, "the_extra_electron's_orbital_in_the_relaxed_anion_in_ωB97M-V": {"percent_on": {"Ti 3d": 89, "beyond the free atoms' filled and partly filled shells": 4}, "rms_radius_Å": 1.3, "without_that_electron_it_is_a": "singlet"}}, "breaking": {"a_threshold_is": "The least energy that an electron has to bring, for two parts at rest in their lowest forms. An ion can appear later than that, since no barrier or rate of breaking is calculated, and attachment happens only at the molecule's resonances, which aren't calculated either. A negative threshold means that the step gives out energy. To break a bond into neutrals or an ion pair, an electron usually has to excite the molecule first, which can take several eV more than the energy given. Only the breaks that are listed were calculated, and another, such as one within a ligand or the loss of H2 or HX, may need less.", "breaks": [{"parts": [{"species": "Ti(SMe)3", "name": "tris(methanethiolato)titanium", "spins": {"Ti(SMe)3": "doublet", "Ti(SMe)3⁺": "singlet", "Ti(SMe)3⁻": "triplet"}, "in_ωB97M-V_eV": {"adiabatic ionisation energy": 7.13, "adiabatic electron affinity": 1.54}, "notes": ["Ti(SMe)3 has 1 further Ti–H contact at a bonding distance (2.12 Å)."]}, {"species": "SMe", "name": "methanethiyl radical", "spins": {"SMe": "doublet", "SMe⁺": "singlet", "SMe⁻": "singlet"}, "in_ωB97M-V_eV": {"adiabatic ionisation energy, to SMe⁺ (rearranged)": 7.86, "adiabatic electron affinity": 1.8}, "notes": ["SMe⁺ has 1 stretched or broken C–H bond (2.25 Å) and 1 new S–H contact at a bonding distance (1.35 Å).", "In the search's def2-SVP, the lowest form with the neutral's bonds is a triplet 1.2 eV higher, which may not be a minimum."]}], "thresholds": [{"bond dissociation energy at 0 K": "Ti(SMe)4 → Ti(SMe)3 + SMe", "eV": {"ωB97M-V": 2.75, "PBE0-D3(BJ)": 2.94, "r²SCAN-D4": 3.14, "B2GP-PLYP-D3(BJ)": 3.4}, "agreement": "They agree on its sign, and span 0.65 eV (24% of ωB97M-V's).", "of_which_eV": {"zero-point": -0.11, "spin–orbit": -0.01}}, {"dissociative ionisation": "e⁻ + Ti(SMe)4 → Ti(SMe)3⁺ + SMe + 2 e⁻", "eV": {"ωB97M-V": 9.88, "PBE0-D3(BJ)": 9.87, "r²SCAN-D4": 9.84, "B2GP-PLYP-D3(BJ)": 9.94}, "agreement": "They agree on its sign, and span 0.10 eV (1% of ωB97M-V's).", "of_which_eV": {"zero-point": -0.1, "spin–orbit": -0.01}, "dissociation_energy_of_Ti(SMe)4⁺_into_these_in_ωB97M-V_eV": 1.81}, {"dissociative ionisation": "e⁻ + Ti(SMe)4 → Ti(SMe)3 + SMe⁺ (rearranged) + 2 e⁻", "eV": {"ωB97M-V": 10.61, "PBE0-D3(BJ)": 10.94, "r²SCAN-D4": 11.13, "B2GP-PLYP-D3(BJ)": 11.3}, "agreement": "They agree on its sign, and span 0.69 eV (7% of ωB97M-V's).", "of_which_eV": {"zero-point": -0.13, "spin–orbit": 0.0}, "dissociation_energy_of_Ti(SMe)4⁺_into_these_in_ωB97M-V_eV": 2.54}, {"dissociative attachment": "e⁻ + Ti(SMe)4 → Ti(SMe)3⁻ + SMe", "eV": {"ωB97M-V": 1.21, "PBE0-D3(BJ)": 1.57, "r²SCAN-D4": 1.92, "B2GP-PLYP-D3(BJ)": 2.14}, "agreement": "They agree on its sign, and span 0.93 eV (77% of ωB97M-V's).", "of_which_eV": {"zero-point": -0.16, "spin–orbit": -0.01}, "dissociation_energy_of_Ti(SMe)4⁻_into_these_in_ωB97M-V_eV": 3.48}, {"dissociative attachment": "e⁻ + Ti(SMe)4 → Ti(SMe)3 + SMe⁻", "eV": {"ωB97M-V": 0.95, "PBE0-D3(BJ)": 1.24, "r²SCAN-D4": 1.45, "B2GP-PLYP-D3(BJ)": 1.67}, "agreement": "They agree on its sign, and span 0.72 eV (76% of ωB97M-V's).", "of_which_eV": {"zero-point": -0.1, "spin–orbit": 0.0}, "dissociation_energy_of_Ti(SMe)4⁻_into_these_in_ωB97M-V_eV": 3.23}, {"ion pair": "e⁻ + Ti(SMe)4 → Ti(SMe)3⁺ + SMe⁻ + e⁻", "eV": {"ωB97M-V": 8.08, "PBE0-D3(BJ)": 8.18, "r²SCAN-D4": 8.15, "B2GP-PLYP-D3(BJ)": 8.22}, "agreement": "They agree on its sign, and span 0.14 eV (2% of ωB97M-V's).", "of_which_eV": {"zero-point": -0.09, "spin–orbit": 0.0}}]}], "notes": ["In ωB97M-V the lowest dissociative ionisation here is e⁻ + Ti(SMe)4 → Ti(SMe)3⁺ + SMe + 2 e⁻, at 9.88 eV. It's the lowest in the other methods too.", "In ωB97M-V the lowest dissociative attachment here is e⁻ + Ti(SMe)4 → Ti(SMe)3 + SMe⁻, at 0.95 eV. It's the lowest in the other methods too."]}, "structures": [{"species": "Ti(SMe)4", "spin": "singlet", "in_ωB97X-D3(BJ)": {"parts": [{"part": "Ti", "count": 1, "Hirshfeld_charge_e": 0.27}, {"part": "SMe", "count": 2, "distances_Å": {"Ti–S": 2.248}, "Hirshfeld_charge_e": -0.07}, {"part": "SMe", "count": 1, "distances_Å": {"Ti–S": 2.268}, "Hirshfeld_charge_e": -0.09}, {"part": "SMe", "count": 1, "distances_Å": {"Ti–S": 2.246}, "Hirshfeld_charge_e": -0.05}], "angles_degrees": {"S–Ti–S": [104, 107, 110, 111, 116]}, "zero_point_energy_eV": 4.298, "atoms_Å": "Ti 0.000 0.000 0.000; C 2.503 1.595 0.914; S 0.785 1.473 1.505; H 3.136 1.853 1.775; H 2.581 2.380 0.151; H 2.853 0.645 0.491; C -2.294 -1.295 1.775; S -2.235 -0.187 0.333; H -3.295 -1.211 2.220; H -2.118 -2.333 1.464; H -1.545 -1.009 2.523; C -0.627 1.839 -1.984; S 0.649 0.546 -2.080; H -1.423 1.639 -2.712; H -0.169 2.819 -2.175; H -1.105 1.907 -0.985; C 0.270 -2.878 -0.833; S 1.035 -1.923 0.517; H -0.056 -3.847 -0.431; H -0.608 -2.366 -1.255; H 1.002 -3.040 -1.634"}}, {"species": "Ti(SMe)4⁺", "spin": "doublet", "⟨S²⟩_in_ωB97M-V": 0.78, "starts_relaxed": {"by the learned potential": 34, "by DFT": 3}, "in_ωB97X-D3(BJ)": {"parts": [{"part": "Ti", "count": 1, "Hirshfeld_charge_e": 0.32, "Hirshfeld_spin": -0.06}, {"part": "SMe", "count": 1, "distances_Å": {"Ti–S": 2.315}, "Hirshfeld_charge_e": 0.24, "Hirshfeld_spin": 0.56}, {"part": "SMe", "count": 1, "distances_Å": {"Ti–S": 2.209}, "Hirshfeld_charge_e": 0.08, "Hirshfeld_spin": 0.02}, {"part": "SMe", "count": 1, "distances_Å": {"Ti–S": 2.3}, "Hirshfeld_charge_e": 0.21, "Hirshfeld_spin": 0.48}, {"part": "SMe", "count": 1, "distances_Å": {"Ti–S": 2.198}, "Hirshfeld_charge_e": 0.14, "Hirshfeld_spin": 0.0}], "angles_degrees": {"S–Ti–S": [78, 104, 109, 117, 121]}, "zero_point_energy_eV": 4.288, "atoms_Å": "Ti 0.000 0.000 0.000; C 2.334 2.073 1.136; S 0.570 2.112 0.759; H 2.454 1.705 2.165; H 2.717 3.099 1.062; H 2.872 1.413 0.445; C -2.622 -1.591 1.243; S -2.193 -0.244 0.101; H -3.527 -1.285 1.783; H -2.838 -2.493 0.656; H -1.813 -1.780 1.959; C -0.616 1.811 -2.498; S 0.869 0.967 -1.898; H -0.890 1.354 -3.459; H -0.367 2.870 -2.650; H -1.463 1.728 -1.803; C 0.764 -2.438 -0.192; S 1.328 -1.333 1.136; H 0.197 -3.279 0.225; H 0.079 -1.955 -0.938; H 1.626 -2.793 -0.771"}}, {"species": "Ti(SMe)4⁻", "spin": "doublet", "⟨S²⟩_in_ωB97M-V": 0.76, "starts_relaxed": {"by the learned potential": 34, "by DFT": 3}, "in_ωB97X-D3(BJ)": {"parts": [{"part": "Ti", "count": 1, "Hirshfeld_charge_e": 0.23, "Hirshfeld_spin": 0.89}, {"part": "SMe", "count": 1, "distances_Å": {"Ti–S": 2.362}, "Hirshfeld_charge_e": -0.32, "Hirshfeld_spin": 0.03}, {"part": "SMe", "count": 3, "distances_Å": {"Ti–S": 2.34}, "Hirshfeld_charge_e": -0.31, "Hirshfeld_spin": 0.02}], "angles_degrees": {"S–Ti–S": [107, 111, 113]}, "zero_point_energy_eV": 4.241, "atoms_Å": "Ti 0.000 0.000 0.000; C 2.248 0.898 2.173; S 0.900 1.755 1.300; H 2.765 1.618 2.828; H 2.980 0.482 1.466; H 1.863 0.075 2.792; C -1.926 -0.807 2.389; S -2.207 -0.467 0.623; H -2.893 -0.997 2.882; H -1.281 -1.689 2.516; H -1.445 0.054 2.876; C 2.038 0.639 -2.347; S 0.231 0.429 -2.289; H 2.360 1.416 -1.636; H 2.337 0.944 -3.362; H 2.546 -0.302 -2.091; C 0.436 -3.124 -0.608; S 1.268 -1.916 0.468; H 0.921 -4.107 -0.500; H -0.625 -3.219 -0.333; H 0.496 -2.809 -1.660"}}], "notes_on_the_results": {"doubts": ["ωB97M-V lies 0.37 eV outside the other functionals' range for e⁻ + Ti(SMe)4 → Ti(SMe)3⁻ + SMe (and over 0.3 eV for 1 more threshold), so the main value is unsure. In smaller compounds of transition metals where it did so, CCSD(T) usually lay towards the others."]}, "run_times": ["ωB97X-D3(BJ) relaxations of a neutral species, with its vibrations, and its single points in four functionals and with spin–orbit coupling, and its ions at that structure, its Hartree–Fock orbitals and its dipole in small fields, in PySCF, 2 runs (16 to 21 atoms): 2,100 to 2,296 s each on 8 vCPUs (AMD EPYC).", "search over the ions' shapes, conformers and spins, with the learned potential OrbMol-v2, 3 runs (5 to 21 atoms): 27 to 157 s each on 4 vCPUs (AMD EPYC).", "ωB97X-D3(BJ) relaxations of a cation, with its vibrations, and its single points in four functionals and with spin–orbit coupling, in PySCF, 2 runs (16 to 21 atoms): 1,352 to 3,406 s each on 8 vCPUs (AMD EPYC).", "ωB97X-D3(BJ) relaxations of an anion, with its vibrations, and its single points in four functionals and with spin–orbit coupling, in PySCF, 3 runs (16 to 21 atoms): 1,351 to 4,396 s each on 8 vCPUs (AMD EPYC, Intel Xeon).", "ωB97X-D3(BJ) relaxations of a neutral species, with its vibrations, and its single points in four functionals and with spin–orbit coupling, and its ions at that structure, its Hartree–Fock orbitals and its dipole in small fields, in PySCF (5 atoms): 114 s on 4 vCPUs (AMD EPYC).", "ωB97X-D3(BJ) relaxations of a cation, with its vibrations, and its single points in four functionals and with spin–orbit coupling, in PySCF (5 atoms): 112 s on 4 vCPUs (AMD EPYC).", "ωB97X-D3(BJ) relaxations of an anion, with its vibrations, and its single points in four functionals and with spin–orbit coupling, in PySCF (5 atoms): 72 s on 4 vCPUs (AMD EPYC)."]}